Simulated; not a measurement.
{"step": "Ge–H + H on an anion → bare Ge + H₂, in a cell of charge +1", "site": "a dangling bond on Ge, backed by three Si", "place": "0.5 Å into the Si₀.₇₅Ge₀.₂₅ from interface 2, relaxed Si₀.₇₅Ge₀.₂₅(001) under SiO₂", "stack": "SiO₂ on relaxed Si₀.₇₅Ge₀.₂₅(001)", "series": ["H that takes the H off one passivated site (at H112, a dangling bond on Ge, backed by three Si) in a stack of SiO₂ on relaxed Si₀.₇₅Ge₀.₂₅(001), by that H", "the step X–H + H on an anion → bare X + H₂, in a cell of charge +1 (X is the site's own atom), at the dangling bonds in a stack of SiO₂ on relaxed Si₀.₇₅Ge₀.₂₅(001)", "X–H + H on an anion → bare X + H₂, in a cell of charge +1 (X is the site's own atom), at the dangling bond that H112 leaves in a stack of SiO₂ on relaxed Si₀.₇₅Ge₀.₂₅(001), and in stacks of the same bonding, by the channel's share of Ge"], "model": "The clean cell has 212 atoms and is 11.0 × 11.0 Å in the plane. It repeats 18 Å of Si₀.₇₅Ge₀.₂₅ and 12 Å of amorphous SiO₂, with no vacuum. In the plane the Si₀.₇₅Ge₀.₂₅ has r²SCAN's lattice constant (a = 5.495 Å). The alloy is ordered, but its atoms that bond to the film's anions are all Si, and those that bear H are Ge. Its band edges are those of a 16-atom cell of another order, which in r²SCAN lay within 0.06 eV (about 10% of the gap) of the mean of six random 64-atom ones. The film is one small, fully bonded network of about 2.3 g/cm³, which stands in for the glass. The channel's atoms with one, two and three bonds to O number 5, 2 and 1 at interface 1, and 4, 3 and 2 at interface 2. The cell has the bonds of a model of SiO₂ on relaxed Si₀.₅Ge₀.₅(001). That is one of 48 networks that were annealed by switching bonds under a model of springs, with four H atoms on chosen sorts of site. The learned potential PET-MAD relaxed the lowest, and r²SCAN chose among eight for a low energy, a clean gap, a small field in the channel and a usual density. The cell was aged until 47 anneals and pushes with PET-MAD proposed nothing that r²SCAN put 0.01 eV lower. r²SCAN then relaxed its atoms and its period. A real interface has many local structures, and this is only one. The alloy's order has two planes of pure Si and two of half Ge in turn, which a trend with depth will follow.", "method": "Plane-wave PAW DFT in our DFT code, with waves that fade out about a cutoff of 510 eV and end at 561, the one k-point (¼, ¼, ¼) and 0.01 eV of Gaussian smearing. A model of springs sketched routes for this step, with its possible partners and the sides from which they meet. A learned potential followed those, and proposed 4 routes. The meta-GGA r²SCAN took a single point at each one's top, and relaxed the ends of the lowest 3, with all atoms free in a fixed lattice. It ran a climbing-image nudged elastic band of five inner images on 1 of them. The screened hybrid HSE06 then relaxed that route's ends and band again. The values in the double range-separated hybrid HISS are single points on HSE06's structures. A charge's periodic images are removed by this study's own solution of Komsa and Pasquarello's model for layered dielectrics. A band edge is the bulk's in the same functional, lined up by the potential in its layer. Every functional's start, top and end were solved with a search for lower electronic states. This is one step at one site of one model, and another mechanism can be lower. The energies have no vibrations, tunnelling or temperature.", "known_errors": "Against 10 measured activation energies of H₂'s reaction with dangling bonds and of the H's loss, with zero-point terms, HSE06 was 0.35 eV off on average (16% of their size). That missed our marks, but beat predicting no change between like cases. The others' mean misses were: HISS 0.36 eV (17%), r²SCAN 0.39 eV (18%). At the Si and Ge of a channel, its barriers counted from H₂ in the gas were on average 0.33 eV too low (21%), and its energies to free an H atom 0.48 eV too high (18%). Some of the measured barriers count from H₂ dissolved in the oxide, which could move that first error by 0.1 eV (6%) either way. Those are all in Si, SiGe, SiC or SiO₂, and no other material's, passivant's or step's energy was checked. In 162 cases drawn at random, a wider search from another seed found a top over 0.1 eV lower in r²SCAN for 11, by up to 1.05 eV (65% of its barrier). In 124 cases, VASP's r²SCAN barrier on the same structures differed by 0.01 eV on average (0.9%). A site alone was relaxed once from the clean stack's structure, with no search for lower forms. ", "conventions": "The reaction energy is the end's less the start's. Each is this route's own local minimum, with the reactants or the products side by side, and their lowest form can lie well under it. Atoms keep their numbers in the clean stack, but for added ones and the site's own H, which follow those, and z runs across the layers. Each near atom is given in one periodic image, so a bond may cross the cell's edge. An IAO charge is an atom's charge in our DFT code's intrinsic atomic orbitals. This thin cell's gap is wider than the bulk's, so it can hold a carrier on atoms that it would leave in a thick layer.", "bonds_in_HSE06": {"broken": ["Ge5–H213", "O157–H214"], "formed": ["H213–H214"]}, "barrier_eV": {"HSE06": 0.41, "HISS": 0.49, "r²SCAN": 0.33}, "reverse_barrier_eV": {"HSE06": 0.13, "HISS": 0.14, "r²SCAN": 0.24}, "reaction_energy_eV": {"HSE06": 0.27, "HISS": 0.35, "r²SCAN": 0.09}, "eV over the neutral dangling bond alone, H₂ in the gas and a hole at the valence edge of Si₀.₇₅Ge₀.₂₅": {"start": {"HSE06": -0.07, "HISS": -0.31, "r²SCAN": 0.27}, "top": {"HSE06": 0.33, "HISS": 0.18, "r²SCAN": 0.6}, "end": {"HSE06": 0.2, "HISS": 0.04, "r²SCAN": 0.36}}, "agreement_of_the_functionals": {"spread_of_the_barrier": "0.16 eV, or 39% of HSE06's barrier", "all_give_the_reaction_energy_one_sign": true}, "paths": {"HSE06": {"distance_along_it_angstrom": [0.0, 0.34, 0.75, 1.08, 1.36, 1.68, 1.89], "uncorrected_energy_eV": [0.0, 0.06, 0.42, 0.36, 0.32, 0.31, 0.3], "lengths_angstrom": {"Ge5–H213": [1.56, 1.58, 1.74, 1.87, 1.97, 2.08, 2.16], "O157–H214": [0.99, 1.03, 1.43, 1.73, 1.9, 2.07, 2.16], "H213–H214": [1.43, 1.28, 0.89, 0.81, 0.79, 0.77, 0.77]}}, "r²SCAN": {"distance_along_it_angstrom": [0.0, 0.32, 0.69, 1.31, 1.91, 2.65, 3.27], "uncorrected_energy_eV": [0.0, 0.08, 0.34, 0.25, 0.21, 0.18, 0.17], "lengths_angstrom": {"Ge5–H213": [1.56, 1.59, 1.74, 1.98, 2.28, 2.73, 3.1], "O157–H214": [1.0, 1.06, 1.45, 1.92, 2.21, 2.51, 2.8], "H213–H214": [1.4, 1.22, 0.88, 0.78, 0.76, 0.75, 0.74]}}}, "hydrogen's_vibrations_in_r²SCAN": {"moving_atoms_with_all_others_held": ["H213", "H214"], "harmonic_modes_per_cm": {"start": [506, 587, 855, 1146, 1908, 2863], "top": ["404i", 419, 838, 1040, 1424, 2383], "end": ["106i", 129, 146, 228, 256, 4372]}, "zero_point_energy_to_add_eV": {"barrier": {"H": -0.109, "D": -0.077}, "reverse_barrier": {"H": 0.06, "D": 0.043}, "reaction_energy": {"H": -0.169, "D": -0.12}}}, "rates": {"about": "Estimates as (kT/h) exp(−barrier/kT), with any zero-point term above, and with no entropy or tunnelling. They are for atoms that already lie as at that end, so the supply of a reactant isn't in them. A barrier under 0.15 eV has none, nor has a path with no top between its ends, or an end that is held or that lies over a dip. The isotope ratio is from the harmonic partition functions of the modes above. An error of 0.1 eV is a factor of 18 at 125 °C, and of 6 at 400 °C.", "forward at 125 °C": {"log10_per_second": {"HSE06": 9.1, "HISS": 8.1, "r²SCAN": 10.1}, "spread_in_decades": 2.0, "rate_over_that_with_D_for_every_moving_H": 2.7}, "forward at 400 °C": {"log10_per_second": {"HSE06": 10.9, "HISS": 10.3, "r²SCAN": 11.5}, "spread_in_decades": 1.2, "rate_over_that_with_D_for_every_moving_H": 1.9}, "reverse at 125 °C": {"log10_per_second": {"HSE06": 10.5, "HISS": 10.4, "r²SCAN": 9.1}, "spread_in_decades": 1.4, "rate_over_that_with_D_for_every_moving_H": 1.7}, "reverse at 400 °C": {"log10_per_second": {"HSE06": 11.7, "HISS": 11.6, "r²SCAN": 10.9}, "spread_in_decades": 0.8, "rate_over_that_with_D_for_every_moving_H": 1.8}}, "electrons_in_HSE06": {"gap of Si₀.₇₅Ge₀.₂₅, eV": 1.01, "start": {"iao_charges": {"H213": -0.08, "H214": 0.4, "Ge5": -0.09, "O157": -0.74}}, "top": {"iao_charges": {"H213": -0.01, "H214": 0.23, "Ge5": 0.05, "O157": -0.85}}, "end": {"iao_charges": {"H213": 0.06, "H214": 0.07, "Ge5": 0.13, "O157": -0.91}, "localised orbitals over the valence edge of Si₀.₇₅Ge₀.₂₅": [{"eV": 0.55, "spin": "both", "filling": 0.0, "largest_shares": {"Ge5": 0.35, "H214": 0.07, "H213": 0.06, "Si18": 0.06}}]}}, "ends_in_HSE06": {"start": [{"atom": "H213", "bonds_angstrom": {"Ge5": 1.563}}, {"atom": "H214", "bonds_angstrom": {"O157": 0.994}}, {"atom": "Ge5", "bonds_angstrom": {"H213": 1.563, "Si14": 2.409, "Si13": 2.425, "Si4": 2.429}, "bond_angles_degrees": [103.9, 104.6, 107.2, 113.5, 113.6, 113.9]}, {"atom": "O157", "bonds_angstrom": {"H214": 0.994, "Si126": 1.741, "Si6": 1.803}, "bond_angles_degrees": [114.9, 121.5, 123.4]}], "end": [{"atom": "H213", "bonds_angstrom": {"H214": 0.768}}, {"atom": "H214", "bonds_angstrom": {"H213": 0.768}}, {"atom": "Ge5", "bonds_angstrom": {"Si14": 2.397, "Si13": 2.399, "Si4": 2.473}, "bond_angles_degrees": [109.4, 116.5, 118.6]}, {"atom": "O157", "bonds_angstrom": {"Si126": 1.648, "Si6": 1.664}, "bond_angles_degrees": [120.9]}]}, "near_atoms_in_HSE06_angstrom": {"start": {"H214": [0.29, 0.43, 0.06], "H213": [-0.43, -0.77, -0.25], "O157": [0.67, 1.35, 0.08], "Ge5": [-1.19, -1.29, 1.01], "Si126": [0.06, 2.42, -1.15], "O161": [-1.17, 1.64, -1.78], "Si6": [1.77, 1.93, 1.38], "Si13": [-2.2, 0.46, 2.35], "Si14": [0.45, -2.27, 2.47], "O175": [2.84, 0.52, -1.96], "O148": [1.23, 2.55, -2.21], "O180": [-0.43, 3.73, -0.36], "O163": [2.73, 2.8, 0.42], "O207": [1.38, -3.76, -0.21], "Si4": [-2.8, -2.9, 0.14], "Si9": [3.1, 0.49, 2.59], "Si7": [-1.21, 3.81, 1.14], "Si16": [0.41, 3.21, 2.68], "Si131": [2.73, 2.03, -2.58], "O191": [-2.78, -3.0, -1.49], "O110": [-4.24, -2.51, 0.78], "O111": [-2.46, -4.33, 0.81], "Si18": [-3.64, -0.85, 3.66]}, "top, those over 0.1 Å from the start": {"H214": [0.0, 0.0, 0.0], "Ge5": [-1.22, -1.29, 1.13], "Si126": [0.06, 2.32, -1.09], "Si6": [1.7, 1.88, 1.3]}, "end, those over 0.1 Å from the start": {"H214": [-0.08, -0.63, -0.48], "H213": [-0.43, -1.25, -0.78], "Ge5": [-1.29, -1.33, 1.2], "Si126": [0.07, 2.29, -1.06], "Si6": [1.7, 1.89, 1.28]}}, "run_times": ["r²SCAN relaxation in our DFT code (212 atoms): 55 s on 16 vCPUs (AMD EPYC).", "r²SCAN single point with a search for lower states in our DFT code, 5 runs (211 to 213 atoms): 92 to 672 s each on 16 vCPUs (AMD EPYC, AMD EPYC 9755, Intel Xeon).", "sketches of the reaction's routes from a model of springs: 3 s on 2 vCPUs (Intel Xeon).", "searches for saddles and their ends with a learned potential, and not DFT (213 atoms): 19 s on one shared H100.", "r²SCAN single point in our DFT code, 4 runs (213 atoms): 49 to 69 s each on 16 vCPUs (AMD EPYC 9755, Intel Xeon 6975P-C).", "r²SCAN relaxation of a reaction's end in our DFT code, 7 runs (211 to 213 atoms): 74 to 192 s each on 16 vCPUs (AMD EPYC, Intel Xeon).", "r²SCAN elastic band in our DFT code (213 atoms): 2,347 s on 16 vCPUs (Intel Xeon).", "HSE06 relaxation in our DFT code (212 atoms): 258 s on 16 vCPUs (AMD EPYC).", "HSE06 single point with a search for lower states in our DFT code (212 atoms): 30 s on one H200.", "HSE06 relaxation of a reaction's end in our DFT code, 2 runs (213 atoms): 418 to 435 s each on 16 vCPUs (AMD EPYC 9R45, Intel Xeon).", "HSE06 elastic band in our DFT code (213 atoms): 73 s on one H100.", "HSE06 single point with a search for lower states in our DFT code, 4 runs (211 to 213 atoms): 29 to 38 s each on one H100.", "HSE06 relaxation of a reaction's end in our DFT code (211 atoms): 21 s on one H100.", "HISS single point with a search for lower states in our DFT code, 4 runs (211 to 213 atoms): 45 to 69 s each on one H100.", "HISS single point with a search for lower states in our DFT code (212 atoms): 56 s on one H200.", "r²SCAN displacements of hydrogen in our DFT code, 3 runs (213 atoms): 450 to 722 s each on 16 vCPUs (AMD EPYC 9755, Intel Xeon, Intel Xeon 6975P-C)."]}